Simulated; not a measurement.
{"material": "amorphous In₈₄Sn₉Zn₇ oxide", "family": "amorphous oxide semiconductors", "design": {"base": "In", "second": "Sn", "second_percent": 9, "third": "Zn", "third_percent": 7, "fourth": null, "fourth_percent": 0}, "nominal_atomic_percent": {"In": 33.47, "O": 60.16, "Sn": 3.59, "Zn": 2.79}, "method": "One cell of this glass, which learned potentials quenched from the melt and DFT then relaxed. One cell's values scatter about the glass's. Springs kept the hot anions from pairing. So fast a quench leaves more disorder than a real glass has, and the composition may really crystallise or unmix. VASP then calculated the cells in r²SCAN+rVV10 at one k-point, without spin. A cell counts as relaxed if no force is over 0.15 eV/Å. A learned potential proposes how the ions follow a strain or a field, and directions in which it slides are pinned. That can leave one cell's modulus a fifth too high. The moduli are Voigt's averages, an upper bound. Neighbours are counted within 1.32 times the cation's usual distance to its three nearest anions, and their means are over the cations. The mean bond length averages each kind of bond's median. The formation energy is from the elements' crystals and molecules, whose runs had their own cutoff and k-meshes, with no correction. The electrons' responses are plain r²SCAN's. ε∞ is from our DFT code, by perturbation theory on a 3×3×3 mesh, with the cells as VASP had relaxed them. The ions' part of κ is VASP's, with Born charges from a finite field at one k-point. The spectrum is VASP's, of independent electrons on a 3×3×3 mesh, with the empty bands raised by HSE06's shift. Tauc's line is fitted where α is 30,000 to 200,000 per cm, and no gap is given where it ends well below the cells' lowest transitions. The index is at 633 nm, from our DFT code's ε∞, with that spectrum's dispersion.", "check_against_measurements": {"summary": "Against measurements on dense films and bulk glasses of oxides and oxynitrides, this method's mean error, and its root-mean-square error in a change, were: density 1% low and 5% (45 cases); Young's modulus 18% low and 21% (29 cases); index 1% high and 3% (34 cases); dielectric constant κ 3% low and 37% (76 cases); Tauc gap 13% low and 23% (31 cases, and 1 with no value). Over amorphous materials of all sorts, they were 1% high and 2% for 50 bond lengths, and 1% high and 13% for 53 coordination numbers. No formation energy or thermal conductivity was compared. Those cases had ε∞ from VASP's finite field at one k-point, so the index and κ with our DFT code's ε∞ haven't been compared with measurements.", "properties": {"density": {"bar": "met", "least_change_taken_as_resolved": "12%"}, "Young's modulus": {"bar": "missed, with an error in a change of 21% (23% among films), against a bar of 11% and 64% for predicting no change", "least_change_taken_as_resolved": "26%"}, "refractive index": {"bar": "missed, with an error in a change of 4.1% among films, against a bar of 3.5% and 19% for predicting no change", "least_change_taken_as_resolved": "7%"}, "dielectric constant κ": {"bar": "missed, with an error in a change of 37% (45% among films), against a bar of 15% and 90% for predicting no change", "least_change_taken_as_resolved": "57%"}, "mean bond length": {"bar": "missed, with an error in a change of 2.7% among films, against a bar of 2% and 22% for predicting no change", "least_change_taken_as_resolved": "4%"}, "mean coordination number": {"bar": "missed, with an error in a change of 13% (15% among films), against a bar of 10% and 69% for predicting no change", "least_change_taken_as_resolved": "17%"}}}, "atoms_in_the_cell": {"In": 34, "O": 62, "Sn": 4, "Zn": 3}, "density_g_per_cm3": 6.844, "youngs_modulus_gpa": 108.027, "mean_coordination": 5.659, "mean_bond_length_angstrom": 2.149, "formation_energy_ev_per_atom": -1.762, "static_dielectric_constant": 16.984, "refractive_index": 2.212, "bulk_modulus_gpa": 108.39, "shear_modulus_gpa": 40.493, "electronic_dielectric_constant": 4.543, "hse06_gap_between_levels_at_gamma_ev": 2.023, "failures": [], "structure_from_the_learned_potential": {"cubic_cell_side_angstrom": 11.099, "positions_angstrom": {"In": [[4.82, 4.399, 2.855], [7.506, 1.102, 5.378], [10.165, 5.47, 9.933], [2.769, 5.552, 5.887], [7.121, 10.027, 8.015], [1.814, 7.21, 9.245], [10.481, 9.601, 9.706], [2.118, 2.624, 3.119], [9.291, 6.963, 7.329], [8.095, 0.271, 0.391], [1.493, 1.881, 6.396], [8.402, 9.359, 3.026], [11.03, 2.081, 10.984], [2.268, 10.526, 4.217], [6.047, 7.161, 5.25], [4.82, 9.624, 10.154], [10.357, 0.971, 3.206], [4.282, 8.797, 7.023], [7.781, 7.894, 10.306], [7.537, 3.659, 0.025], [5.319, 8.68, 2.403], [2.56, 6.744, 3.089], [2.278, 4.639, 0.289], [10.486, 4.209, 2.236], [2.175, 10.221, 1.108], [5.124, 0.813, 2.042], [2.789, 1.375, 9.953], [9.19, 2.028, 8.332], [10.699, 6.711, 4.451], [7.998, 6.174, 2.356], [6.259, 5.834, 8.382], [4.565, 2.516, 5.355], [5.708, 1.943, 8.504], [3.32, 4.159, 8.531]], "O": [[2.975, 3.454, 6.527], [4.498, 6.702, 6.629], [3.772, 5.634, 1.486], [1.544, 8.586, 2.376], [3.931, 0.079, 0.195], [9.848, 3.424, 9.82], [10.855, 7.117, 8.758], [4.201, 8.317, 0.595], [9.487, 10.682, 1.846], [3.427, 5.857, 9.995], [9.265, 5.04, 3.77], [6.638, 10.252, 2.094], [6.897, 1.828, 1.107], [2.839, 1.46, 4.777], [2.757, 9.662, 5.981], [4.517, 7.259, 3.677], [6.694, 7.24, 0.983], [2.055, 5.667, 7.819], [7.374, 6.151, 6.542], [1.314, 0.545, 2.622], [5.535, 4.343, 4.806], [5.754, 7.611, 9.428], [6.805, 4.397, 2.118], [8.82, 2.236, 4.147], [8.215, 3.08, 6.571], [8.698, 8.785, 8.454], [1.096, 8.808, 10.82], [8.779, 10.644, 4.614], [1.123, 3.341, 1.394], [9.618, 8.293, 0.081], [7.457, 2.18, 9.534], [6.022, 1.626, 3.871], [9.704, 7.685, 2.714], [2.907, 4.624, 3.884], [9.821, 8.243, 5.707], [3.829, 10.291, 2.78], [5.23, 10.775, 8.466], [2.461, 0.934, 7.944], [5.467, 4.051, 7.686], [0.792, 6.118, 11.004], [6.218, 9.024, 6.359], [0.58, 6.029, 2.494], [0.214, 3.032, 4.073], [9.716, 2.335, 1.535], [0.088, 10.076, 7.811], [10.707, 2.474, 6.866], [8.297, 6.112, 9.129], [5.831, 1.414, 6.541], [10.332, 5.432, 6.161], [7.035, 9.939, 10.33], [8.57, 0.25, 7.135], [1.181, 0.444, 10.826], [0.331, 0.127, 5.144], [9.108, 5.146, 0.769], [6.076, 4.975, 10.393], [1.715, 3.282, 9.871], [9.65, 0.503, 10.005], [1.613, 6.997, 4.94], [4.308, 2.708, 9.735], [3.975, 2.6, 2.119], [7.151, 7.738, 3.592], [3.084, 8.887, 8.762]], "Sn": [[4.99, 6.505, 0.028], [9.818, 3.645, 5.399], [0.099, 7.655, 1.216], [10.048, 10.171, 6.175]], "Zn": [[7.441, 2.669, 2.843], [1.982, 10.214, 7.693], [6.809, 4.267, 6.188]]}}, "structure_relaxed_by_dft": {"cubic_cell_side_angstrom": 11.054, "positions_angstrom": {"In": [[4.86, 4.31, 2.799], [7.432, 1.103, 5.32], [10.144, 5.446, 9.898], [2.757, 5.55, 5.889], [7.087, 9.974, 7.955], [1.813, 7.173, 9.22], [10.45, 9.565, 9.683], [2.13, 2.602, 3.106], [9.248, 6.931, 7.312], [8.047, 0.207, 0.416], [1.477, 1.853, 6.325], [8.38, 9.301, 3.031], [10.95, 2.054, 10.973], [2.293, 10.467, 4.198], [5.988, 7.05, 5.205], [4.786, 9.576, 10.103], [10.335, 0.944, 3.222], [4.292, 8.779, 7.003], [7.754, 7.845, 10.251], [7.541, 3.644, 11.004], [5.307, 8.667, 2.392], [2.574, 6.703, 3.079], [2.296, 4.581, 0.315], [10.455, 4.204, 2.25], [2.178, 10.17, 1.107], [5.111, 0.85, 2.003], [2.741, 1.363, 9.91], [9.141, 2.0, 8.307], [10.665, 6.682, 4.454], [7.971, 6.148, 2.343], [6.184, 5.794, 8.322], [4.541, 2.632, 5.352], [5.628, 1.909, 8.432], [3.255, 4.127, 8.499]], "O": [[2.916, 3.457, 6.492], [4.479, 6.666, 6.667], [3.788, 5.608, 1.502], [1.54, 8.559, 2.401], [3.911, 0.083, 0.174], [9.723, 3.408, 9.839], [10.802, 7.124, 8.753], [4.165, 8.282, 0.605], [9.484, 10.618, 1.852], [3.416, 5.81, 9.959], [9.226, 5.012, 3.786], [6.64, 10.239, 2.085], [6.874, 1.812, 1.05], [2.88, 1.45, 4.745], [2.741, 9.597, 5.963], [4.461, 7.323, 3.709], [6.662, 7.213, 0.977], [1.988, 5.638, 7.8], [7.353, 6.133, 6.527], [1.324, 0.538, 2.613], [5.544, 4.526, 4.765], [5.714, 7.581, 9.378], [6.827, 4.365, 2.055], [8.812, 2.207, 4.157], [8.182, 3.056, 6.554], [8.67, 8.749, 8.412], [1.104, 8.763, 10.795], [8.72, 10.596, 4.603], [1.1, 3.303, 1.399], [9.564, 8.282, 0.111], [7.379, 2.175, 9.426], [5.978, 1.783, 3.805], [9.681, 7.642, 2.721], [2.95, 4.558, 3.879], [9.803, 8.214, 5.693], [3.849, 10.281, 2.76], [5.18, 10.7, 8.385], [2.452, 0.944, 7.898], [5.401, 4.0, 7.593], [0.814, 6.077, 10.979], [6.215, 8.961, 6.288], [0.607, 5.991, 2.502], [0.255, 3.021, 4.112], [9.638, 2.336, 1.585], [0.076, 10.084, 7.798], [10.671, 2.465, 6.884], [8.254, 6.057, 9.103], [5.748, 1.383, 6.459], [10.303, 5.409, 6.171], [6.982, 9.88, 10.274], [8.512, 0.262, 7.097], [1.143, 0.417, 10.787], [0.33, 0.126, 5.13], [9.122, 5.173, 0.782], [6.045, 4.944, 10.326], [1.644, 3.259, 9.84], [9.585, 0.504, 9.978], [1.617, 6.967, 4.922], [4.261, 2.7, 9.701], [3.919, 2.61, 1.973], [7.116, 7.69, 3.572], [3.066, 8.844, 8.738]], "Sn": [[4.972, 6.475, 0.027], [9.794, 3.624, 5.405], [0.103, 7.617, 1.224], [9.99, 10.138, 6.166]], "Zn": [[7.544, 2.648, 2.744], [1.972, 10.167, 7.673], [6.82, 4.25, 6.133]]}}, "run_times": ["r²SCAN response to a field in our DFT code, 4 runs (100 to 103 atoms): 29 to 37 s each on one H100."]}